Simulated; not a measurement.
{"formula": "Fr2NaTiF6", "space_group": "C2/m", "property": "magnetic ground state among collinear orders", "method": {"name": "r²SCAN+U (U = 1.4 eV on Ti)", "program": "dft", "known_error": "On oxides and halides with a U in our tests, it told rightly whether a magnet has a net moment or is an antiferromagnet in 158 of 184, missed measured ordered moments by 0.3 μB on average, and gave an order to 10 of 11 that really have none."}, "notes": ["The moments are spins alone, and a site's is that within a sphere whose radius is about 0.4 of its atom's shortest bond.", "A label such as Ti1 counts that element's sites, in the structure's order.", "The values with spin–orbit coupling rest on a further run, with no atom moved and the spins started along c. All the others leave it out.", "Nearly all the compounds of Fr from which the hull is built are copies of like elements' compounds, so a missing competing phase is likelier than usual.", "In our tests on five chlorides and bromides, the gap in r²SCAN with a U was up to 1.5 eV too narrow. We have tested no fluoride, whose gap may be several eV too narrow.", "A U can give moments to a compound with one d electron that really has none, as it does the metal SrVO₃, and VO₂, whose ions really pair.", "With a U, an order of the d orbitals can distort a crystal far more than it really does."], "caution": "Some of these results are doubtful; see the notes after them.", "structure": {"cell": {"a": 11.121, "b": 6.385, "c": 10.922, "beta": 109.49}, "sites": [["Fr", "4i", 0.1274, 0, 0.3817], ["Fr", "4i", 0.281, 0, 0.8464], ["Na", "4i", 0.4031, 0, 0.2065], ["Ti", "2a", 0, 0, 0], ["Ti", "2d", 0, 0.5, 0.5], ["F", "4i", 0.1873, 0, 0.1084], ["F", "4i", 0.3972, 0, 0.6203], ["F", "8j", 0.0376, 0.2259, 0.8935], ["F", "8j", 0.1104, 0.2916, 0.6183]], "relaxed_in": "r²SCAN+U (U = 1.4 eV on Ti)", "starting_structure": "a guess, made by putting other elements into another crystal's structure, with its cell estimated from like compounds, by learned potentials and a fit to DFT's volumes"}, "values": {"magnetic_order": "ferromagnetic", "kind_of_order_is_decided_in_this_method": false, "net_moment_μB_per_formula_unit": 1.0, "magnetisation_T": 0.064, "site_moments_μB": {"Ti1": 0.73, "Ti2": 0.72}, "with_spin_orbit": {"sizes_of_spin_moments_μB": {"Ti": 0.72}, "net_spin_moment_μB_per_formula_unit": 1.0}, "without_it_on_the_same_k_points": {"sizes_of_spin_moments_μB": {"Ti": 0.72}, "net_spin_moment_μB_per_formula_unit": 1.0}}, "ground_state": {"method": "r²SCAN+U", "program": "dft", "energy_above_hull_meV_per_atom": 0}, "notes_on_the_results": {"notes": ["The lowest orders that were compared lie within 1 meV per magnetic atom of each other, so in this method the crystal would order only below about 10 K, if at all, unless other pairs of spins couple more strongly.", "The crystal's structure is within 0.1 Å of space group R-3m.", "The crystal's relaxation began in space group R-3m with 20 atoms in the primitive cell, and didn't keep that symmetry.", "The magnetic order is undecided, since the lowest states are too close to rank with confidence. One of them has opposed spins and no net moment, and the values are for another.", "This is the lowest state found from ten collinear starts. With the full k-points, and relaxed only where that promised a gain, the best other state, in which the share of pairs that are opposed is none of Ti1–Ti2 at 6.33 Å, all at 6.36 Å and none of Ti1–Ti1 at 6.38 Å, lies within 0.1 meV per Ti of it.", "The electrons with a U may settle in several states, and this is the lowest that a search found in this cell. The orbitals with a U have less symmetry than the starting structure, and the atoms were free to follow. A run that starts from free atoms' orbitals, with high parallel spins, ends instead in a metal. That lies 25 meV per atom above the lowest state that a search of the orbitals finds, with both on a starting guess that a learned potential had relaxed and DFT hadn't."]}}